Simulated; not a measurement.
{"formula": "RbBa2Nb3O10", "space_group": "P4/mmm", "property": "relaxed structure and formation energy", "method": {"name": "r²SCAN", "program": "dft", "known_error": "On oxides and halides in our tests, it missed measured formation enthalpies by 0.07 eV per atom and volumes by 1% on average. Its competing phases and elements may have used any of our builds. Put on one zero, their energies agreed within 0.13 meV per atom in nine of ten, but about one magnetic run in fifty ended in another state."}, "notes": ["A learned potential took the relaxation's first steps, and DFT finished it. No distortion of lower symmetry was looked for, except any that an order of spins or orbitals brings, so the crystal may be unstable against one.", "The hull is built from a list of measured and predicted phases of these elements, in the same method. Most of those were relaxed by a learned potential and then loosely by DFT, which in a few left the potential's cell as it was.", "In our tests the cohesive energies of 22 transition metals missed by 0.4 eV per atom on average, and a compound carries its elements' errors in proportion.", "A label such as Nb1 counts that element's sites, in the structure's order.", "The formation energy is relative to bcc Rb, bcc Ba, bcc Nb and O₂ molecules.", "Our list of phases has no other structure of this formula, so none was compared.", "The gap in r²SCAN is typically 20 to 30% too narrow, by our tests."], "values": {"formation_energy_eV_per_atom": -3.043, "energy_above_hull_meV_per_atom": 0, "cohesive_energy_eV_per_atom": 6.33, "band_gap_eV": 1.92, "gap_is_direct": false, "least_direct_gap_eV": 2.32, "density_g_per_cm3": 5.4, "volume_Å3_per_atom": 15.37, "magnetic_order": "none", "dimensions_of_bonding": 3, "is_polar": false, "nearest_neighbours_Å": {"Nb–O": 1.75, "Ba–O": 2.77, "Rb–O": 3.16}, "neighbours": {"Rb": "8 O at 3.16 Å [distorted RbO₈ cube]", "Ba": "12 O (4 at 2.77, 4 at 2.82 and 4 at 3.01 Å) [BaO₁₂ cuboctahedron]", "Nb1": "6 O (2 at 1.97 and 4 at 1.98 Å) [NbO₆ octahedron]", "Nb2": "6 O (1 at 1.75, 4 at 2.02 and 1 at 2.63 Å)", "O1": "2 Nb at 1.98 Å (180° apart) and 4 Ba at 3.01 Å", "O2": "1 Nb at 1.75 Å and 4 Rb at 3.16 Å", "O3": "2 Nb at 1.97 and 2.63 Å and 4 Ba at 2.82 Å", "O4": "2 Nb at 2.02 Å (157° apart) and 2 Ba at 2.77 Å"}, "shortest_distances_of_other_pairs_Å": {"Ba–Nb": 3.61, "Rb–Rb": 3.97, "Ba–Ba": 3.97, "Nb–Nb": 3.97}, "lowest_mixture_of_other_formulas": [{"formula": "BaNb2O6", "space_group": "P2_1/c", "share_of_atoms": 0.375, "formation_energy_eV_per_atom": -3.121, "structure_is_from": "the Materials Project"}, {"formula": "Rb2BaNb2O7", "space_group": "C2/m", "share_of_atoms": 0.375, "formation_energy_eV_per_atom": -2.854, "structure_is_from": "OQMD"}, {"formula": "Ba5Nb4O15", "space_group": "P-3m1", "share_of_atoms": 0.25, "formation_energy_eV_per_atom": -3.21, "structure_is_from": "the Materials Project"}], "energy_above_that_mixture_meV_per_atom": 0}, "structure": {"cell": {"a": 3.965, "c": 15.635}, "sites": [["Rb", "1a", 0, 0, 0], ["Ba", "2g", 0, 0, 0.3548], ["Nb", "1d", 0.5, 0.5, 0.5], ["Nb", "2h", 0.5, 0.5, 0.2058], ["O", "2e", 0, 0.5, 0.5], ["O", "2h", 0.5, 0.5, 0.0937], ["O", "2h", 0.5, 0.5, 0.3742], ["O", "4i", 0, 0.5, 0.2313]], "relaxed_in": "r²SCAN", "before_relaxation": {"source": "a calculated one, made by putting other elements into a structure from the Materials Project or the Crystallography Open Database and relaxing it with the learned potential PET-OMat", "space_group": "P4/mmm", "cell": {"a": 4.017, "c": 15.962}, "sites": [["Rb", "1a", 0, 0, 0], ["Ba", "2g", 0, 0, 0.3558], ["Nb", "1d", 0.5, 0.5, 0.5], ["Nb", "2h", 0.5, 0.5, 0.2076], ["O", "2e", 0, 0.5, 0.5], ["O", "2h", 0.5, 0.5, 0.0955], ["O", "2h", 0.5, 0.5, 0.3745], ["O", "4i", 0, 0.5, 0.2331]]}}, "notes_on_the_results": {"notes": ["Through its 12 O, Ba shares faces with 5 Ba and 8 Nb, and corners with 8 Ba. Through its 6 O, Nb1 shares faces with 8 Ba, and corners with 6 Nb (Nb–O–Nb 180°). Through its 6 O, Nb2 shares faces with 4 Ba, and corners with 5 Nb (Nb–O–Nb 157 to 180°). That count leaves out Rb.", "The relaxed crystal is itself among the listed phases, one built by analogy with a form of CsBa₂Nb₃O₁₀.", "No moments survive from a start with parallel spins.", "The band gap is indirect, from A to Z. The least direct gap lies at Z."]}, "run_times": {"relaxation_and_ground_state": ["The learned potential PET-MAD, first guess at the structure, which DFT may not use (16 atoms): 10 s on 4 vCPUs (AMD EPYC).", "r²SCAN single point, 2 runs (16 atoms): 15 s (32 k-points, spin-polarised) and 24 s (196 k-points) on 4 vCPUs (Intel Xeon).", "r²SCAN relaxation (16 atoms, 32 k-points, 5 steps): 13 s on 4 vCPUs (Intel Xeon 6975P-C).", "r²SCAN single point with band energies, 2 runs (16 atoms, 32 k-points): 10 s (bands at 9 k-points) and 16 s (bands at 41 k-points) on 4 vCPUs (Intel Xeon).", "Together these used 5.9 vCPU-minutes."]}}